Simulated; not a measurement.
{"formula": "VNi5Pd2", "space_group": "Pbam", "property": "magnetic ground state among collinear orders", "method": {"name": "r²SCAN", "program": "dft", "known_error": "On metals of V to Ni other than oxides and halides in our tests, it told rightly whether a magnet has a net moment or is an antiferromagnet in 82 of 96, made strong magnets' net moments 14% too large on average, and gave moments to 13 of 22 that have no magnetic order. Its competing phases and elements may have used any of our builds. Put on one zero, their energies agreed within 0.13 meV per atom in nine of ten, but about one magnetic run in fifty ended in another state."}, "notes": ["The moments are spins alone, and a site's is that within a sphere whose radius is about 0.4 of its atom's shortest bond.", "A label such as Ni1 counts that element's sites, in the structure's order.", "Moments that are too large can reverse the polarisation's sign, as they do in iron.", "In our tests r²SCAN made most magnetic metals' net moments too large, a few by over half. A weak moment can be several times too large, and even a large one may not be real."], "caution": "Some of these results are doubtful; see the notes after them.", "values": {"magnetic_order": "ferrimagnetic", "kind_of_order_is_decided_in_this_method": true, "net_moment_μB_per_formula_unit": 1.77, "magnetisation_T": 0.22, "site_moments_μB": {"V": -0.78, "Ni1": 0.53, "Ni2": 0.62, "Ni3": 0.46, "Pd": 0.12}, "spin_polarisation_at_fermi_level_percent": -62, "list_of_orders": [{"order": "the ground state's order (spins opposed in all of the Ni2–V pairs at 2.51 Å, all of the Ni3–V pairs at 2.55 Å and all of the Ni1–V pairs at 2.57 Å)", "energy_meV_per_magnetic_atom": 0}, {"order": "spins opposed in none of the Ni2–V pairs at 2.51 Å and all of the Ni1–V pairs at 2.57 Å (0.3 μB on V and 0.5 μB on only 3/5 of the Ni)", "energy_meV_per_magnetic_atom": 9.7}, {"order": "spins opposed in half of the Ni2–V pairs at 2.51 Å, all of the Ni3–V pairs at 2.55 Å and all of the Ni1–V pairs at 2.57 Å (0.3 μB on V and 0.4 μB on only 4/5 of the Ni)", "energy_meV_per_magnetic_atom": 11.5}]}, "structure": {"cell": {"a": 5.13, "b": 10.263, "c": 3.616}, "sites": [["V", "2a", 0, 0, 0], ["Ni", "2c", 0, 0.5, 0], ["Ni", "4g", 0, 0.2448, 0], ["Ni", "4h", 0.2475, 0.1242, 0.5], ["Pd", "4h", 0.245, 0.3746, 0.5]], "relaxed_in": "r²SCAN", "starting_structure": "a calculated one from the Alexandria database"}, "ground_state": {"method": "r²SCAN", "program": "dft", "energy_above_hull_meV_per_atom": 81}, "notes_on_the_results": {"notes": ["By their coarse meshes of k-points, the list's energies can be several meV off.", "The polarisation is averaged over about 0.1 eV, and is negative since it favours the minority spin.", "Spins are opposed in all of the Ni2–V pairs at 2.51 Å and in none of the Ni2–Ni3 pairs at 2.53 Å.", "This is the lowest state found from 60 collinear starts. The list's distances and energies, per V or Ni atom, are from rougher runs with fewer k-points, on the structure relaxed from parallel spins. Some spins of a parallel start turned over by themselves, so there is no relaxed parallel state to compare with. The list leaves out further states, from +13.3 up."]}}